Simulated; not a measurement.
{"compound": "Mg(C2H12B2N)2(dme)", "formula": "C8H34B4MgN2O2", "g_per_mol": 257.9, "ligands_with_charges_guessed_from_their_bond_lengths": {"C2H12B2N": "[BH3-][N+]([BH3-])(C)C, bound 1 by 1 B and 2 H, 1 by 2 B and 2 H", "dme": "COCCOC, bound by 2 O"}, "crystal": "The start is a measured structure (at 193 K, Do Young Kim and Gregory S. Girolami, 2010, doi:10.1021/ic1000667; COD 4315586). As it's used here, it's in C2/c and is made of molecules, with 4 C8H34B4MgN2O2 in a primitive cell.", "method": "Plane-wave PAW DFT in VASP 6.6.1, at 520 eV, without spin–orbit coupling. rev-vdW-DF2 relaxed the crystal, with its cell and in its starting symmetry unless a mode at Γ proved clearly unstable, and the free molecule. r²SCAN-D4, r²SCAN+rVV10 and, in all but the dearest crystals, PBE0-D4 are single points on those structures. The compound is taken to stay this crystal and to evaporate whole: melting, other crystal forms, the loss of a ligand and decomposition weren't calculated, so a value doesn't show that it can be sublimed. Each molecule is in a cube that keeps it over 9 Å from its images, with a dipole correction. The crystal's k-mesh is 2×2×2 for its energies, in a primitive cell of 13.0×13.0×14.0 Å, and repeats over at least 10.5 Å for its relaxation. PBE0's exact exchange is cut off at 7 Å in both phases. No larger or smaller molecule was tried in the vapour. Every method shares rev-vdW-DF2's harmonic vibrations. The crystal has no thermal expansion or disorder, which overstates the entropy of sublimation and the pressure. The gas is ideal, with one conformer and any mirror image. Above its melting point the real pressure is the liquid's, which is lower. The vibrations come from finite differences, of 0.015 Å in the gas and 0.015 Å in the crystal, in a cell of 204 atoms at one k-point, with Phonopy and no dipole–dipole correction. Imaginary modes count as real, and none as under 8 cm⁻¹. By our own approximation, each group that can turn has a weak further spring, so that its entropy tends to a free rotor's and doesn't grow without limit.", "known_errors": ["In a check against measurements, rev-vdW-DF2 met our marks for enthalpies and temperatures, but missed our mark for changes between like compounds. They're mostly halides, carbonyls, cyclopentadienyls and β-diketonates, with no amide or alkoxide. Some vibrations, single points and gases' shapes were redone after its first scores.", "On 69 measured crystals the enthalpy's mean error was 13% in rev-vdW-DF2, 13% in r²SCAN-D4, 19% in r²SCAN+rVV10 and 11% in PBE0-D4, with biases of +8%, +3%, +17% and +3%. Part of that is the measurements', as two of one compound differ by 13% on average, in the 39 that have several. In rev-vdW-DF2 the change between 92 like pairs was off by 14 kJ/mol (81% of its mean size), with the right sign in 40 of the 53 changes of 10 kJ/mol or more.", "On 29, the kelvins at which a measured pressure is reached were off by 8%, 12%, 8% and 12%, in that order of methods, and the pressures by a mean 1.0, 1.6, 1.0 and 1.7 powers of ten. For the 16 metal-organics, hypothetical packings included, log10 of the calculated pressure over the measured one averaged +1.2, +1.9, +0.1 and +2.4, and 9 M(acac)3's entropies of sublimation were 12 to 20% too high, which r²SCAN+rVV10's high enthalpies offset.", "Hypothetical packings were off by 24% in 25 enthalpies and 15% in 6 temperatures, in rev-vdW-DF2. The worst temperature, ZrBr4's, was off by -44%.", "A second DFT program, our DFT code, repeated 44 early crystals' static energies on the same structures. It differed by a mean 1.5% in r²SCAN+rVV10, but was always lower in rev-vdW-DF2: by 4 to 7% for compounds with carbon, and by up to 18% for halides.", "In small crystals, 680 eV (six tested) or finer grids (five) moved the static energies by 0.6% at most. Another 3 Å on the least vacuum and the mesh's least repeat (eleven) moved them by up to 0.3%, or 2% in SbI3. A larger cell for the vibrations moved six crystals' entropies by up to 1.6%, and their lowest optical modes by up to 7%, but in 39 whose first cell had forces of over 0.04 eV/Å it moved the entropy by up to 6%, and in 17 of those a low mode by 10 to 58%. ", "For a random 30 early molecules of over 35 atoms, a longer search of the gas's shapes, from another seed, gained at most 0.6 kJ/mol (0.3% of the static energy). "], "spin": {"net_unpaired_electrons": "0", "about": "No other spin of the crystal's own molecule was calculated."}, "sublimation": [{"change": "Mg(C2H12B2N)2(dme), crystal → Mg(C2H12B2N)2(dme), gas", "static_energy_kJ_per_mol": {"rev-vdW-DF2": 131.0, "r²SCAN-D4": 111.9, "r²SCAN+rVV10": 126.0, "PBE0-D4": 108.9, "range": "22.1 kJ/mol, 19% of their mean size"}, "enthalpy_at_298_K_kJ_per_mol": {"rev-vdW-DF2": 127.7, "r²SCAN-D4": 108.6, "r²SCAN+rVV10": 122.7, "PBE0-D4": 105.6, "range": "22.1 kJ/mol, 19% of their mean size"}, "entropy_at_298_K_and_1_bar_J_per_mol_K": 217, "zero_point_change_kJ_per_mol": -1.3}], "vapour_pressure_over_the_crystal": {"°C": [25, 150, 200, 250], "log10_Pa": {"r²SCAN-D4": [-2.7, 2.9, 4.3, 5.4], "r²SCAN+rVV10": [-5.2, 1.1, 2.7, 4.0], "PBE0-D4": [-2.2, 3.2, 4.6, 5.7]}, "K_at_which_it_is_133_Pa_(1_Torr)": {"rev-vdW-DF2": 472, "r²SCAN-D4": 401, "r²SCAN+rVV10": 454, "PBE0-D4": 389, "range": "83 K, 19% of their mean size"}}, "parts_of_the_first_static_energy_kJ_per_mol": {"parting_the_rigid_molecules_in_rev-vdW-DF2": 137.5, "their_relaxing_in_the_gas_in_rev-vdW-DF2": -6.5, "the_D4_term_of_r²SCAN-D4": 60.4, "the_D4_term_of_PBE0-D4": 93.7}, "in_rev-vdW-DF2": {"mean_bonds_Å": {"measured": {"Mg–O": 2.099, "Mg–B": 2.601}, "relaxed_crystal": {"Mg–O": 2.118, "Mg–B": 2.557}, "gas": {"Mg–O": 2.166, "Mg–B": 2.534}}, "crystal": {"density_g_per_cm3": 0.963, "short_contacts_between_molecules_Å": {"H···H": 1.98, "B···H": 2.92, "O···H": 2.6}, "lowest_optical_modes_at_Γ_cm-1": "26 29 34 36 40 42 46 47 48 49 49 54", "space_group": "C2/c", "hall_symbol": "-C 2yc", "cell_Å_and_degrees": [22.141, 13.458, 14.579, 90.0, 125.041, 90.0], "fractional_sites": "Mg 0.7149 0.9831 0.8019; O 0.6588 0.8551 0.8039; O 0.7312 0.8791 0.7103; N 0.8846 0.0112 0.0194; N 0.5916 0.1441 0.6751; C 0.6462 0.8369 0.8891; C 0.7419 0.9087 0.6253; C 0.6789 0.7661 0.7719; C 0.6830 0.7939 0.6755; C 0.9558 0.9568 0.0840; C 0.8925 0.1032 0.0819; C 0.5947 0.2489 0.6467; C 0.5137 0.1185 0.6284; B 0.8656 0.0379 0.8992; B 0.8212 0.9437 0.0057; B 0.6418 0.1290 0.8070; B 0.6210 0.0727 0.6221; H 0.8732 0.9642 0.8583; H 0.4043 0.6070 0.9072; H 0.6024 0.7809 0.8591; H 0.6292 0.9075 0.9052; H 0.6972 0.8101 0.9666; H 0.7654 0.8458 0.6072; H 0.7805 0.9714 0.6591; H 0.6888 0.9310 0.5482; H 0.6368 0.7080 0.7459; H 0.7327 0.7386 0.8442; H 0.7059 0.7320 0.6551; H 0.6280 0.8136 0.6002; H 0.9693 0.9376 0.1672; H 0.5002 0.5024 0.0931; H 0.9505 0.8883 0.0391; H 0.9032 0.0838 0.1635; H 0.8413 0.1466 0.0332; H 0.4383 0.6484 0.0949; H 0.5584 0.2586 0.5551; H 0.6514 0.2683 0.6766; H 0.5766 0.2988 0.6865; H 0.4805 0.1224 0.5363; H 0.4914 0.1699 0.6606; H 0.5111 0.0422 0.6528; H 0.8377 0.9125 0.0960; H 0.8092 0.8754 0.9416; H 0.7060 0.1478 0.8419; H 0.6223 0.1810 0.8540; H 0.6873 0.0901 0.6687; H 0.5876 0.0851 0.5214; H 0.8006 0.0678 0.8397; H 0.7663 0.9977 0.9679; H 0.6356 0.0408 0.8244; H 0.6110 0.9870 0.6403"}, "gas": {"Mg(C2H12B2N)2(dme)": {"search": "The learned potential OrbMol-v2 relaxed 16 shaken starts, with any groups turned, and no other isomer tried. DFT relaxed the shape that it has in the crystal's start, and the potential's lowest. They ended within 0.3 kJ/mol.", "ligand_atoms_at_bonding_distance": "Mg has 3 B and 5 H and 2 O", "dipole_D": 5.36, "symmetry_within_0.3_Å": {"symmetry_number": 1, "is_chiral": true}, "lowest_modes_cm-1": "46 54 76 76 82 91 100 112 119 141 151 175", "structure_Å": "Mg -0.042 -0.045 -0.007; O -0.759 -0.933 1.853; O 1.533 -1.384 0.581; N 1.407 2.789 0.341; N -2.020 -1.029 -2.195; C -1.641 -0.200 2.725; C 2.446 -1.932 -0.390; C 0.282 -1.611 2.575; C 1.115 -2.350 1.557; C 2.506 3.443 1.093; C 0.660 3.828 -0.412; C -1.941 -0.632 -3.623; C -3.182 -1.931 -2.008; B 2.035 1.720 -0.665; B 0.431 2.055 1.353; B -2.181 0.268 -1.288; B -0.683 -1.769 -1.762; H 2.787 0.994 -0.041; H 2.586 2.284 -1.595; H -2.121 -0.899 3.430; H -2.398 0.270 2.087; H -1.080 0.575 3.272; H 1.955 -2.736 -0.962; H 3.338 -2.316 0.130; H 2.728 -1.108 -1.054; H -0.163 -2.320 3.296; H 0.892 -0.866 3.119; H 2.000 -2.797 2.043; H 0.529 -3.146 1.061; H 2.094 4.217 1.759; H 3.221 3.895 0.388; H 3.024 2.684 1.693; H 0.186 4.532 0.291; H -0.119 3.342 -1.015; H 1.347 4.368 -1.080; H -2.855 -0.088 -3.910; H -1.823 -1.527 -4.253; H -1.073 0.024 -3.761; H -4.108 -1.413 -2.301; H -3.245 -2.211 -0.949; H -3.052 -2.841 -2.615; H 0.070 2.790 2.254; H 1.013 1.068 1.792; H -1.213 0.992 -1.515; H -3.213 0.866 -1.518; H 0.237 -0.955 -1.898; H -0.452 -2.746 -2.452; H 1.092 1.076 -1.165; H -0.585 1.742 0.717; H -2.180 -0.115 -0.114; H -0.815 -2.097 -0.585"}}}, "run_times": ["r²SCAN single point on a molecule, to choose its spin, in VASP (51 atoms): 71 s on 16 vCPUs (AMD EPYC).", "rev-vdW-DF2 relaxation of a crystal and its cell in VASP (204 atoms): 419 s on 32 vCPUs (AMD EPYC).", "rev-vdW-DF2 force constants of a crystal by finite differences in VASP, 5 runs (204 atoms): 1,755 to 2,611 s each on 32 vCPUs (AMD EPYC, Intel Xeon).", "phonons and free energies from the force constants, in Phonopy (204 atoms): 14 s on 4 vCPUs (Intel Xeon).", "single points on a crystal, up to r²SCAN+rVV10, in VASP (204 atoms): 1,463 s on 32 vCPUs (AMD EPYC).", "single points on a crystal, up to PBE0, in VASP (204 atoms): 17,301 s on 32 vCPUs (AMD EPYC).", "rev-vdW-DF2 single point on a molecule in its crystal's shape, in VASP (51 atoms): 128 s on 16 vCPUs (AMD EPYC).", "a search of a molecule's shapes, with the learned potential OrbMol-v2 (51 atoms): 60 s on 8 vCPUs (AMD EPYC).", "rev-vdW-DF2 relaxation of a molecule in VASP, 2 runs (51 atoms): 622 to 1,103 s each on 16 vCPUs (AMD EPYC).", "rev-vdW-DF2 force constants of a molecule by finite differences in VASP, 9 runs (51 atoms): 1,553 to 2,362 s each on 16 vCPUs (AMD EPYC, Intel Xeon).", "single points on a molecule, up to r²SCAN+rVV10, in VASP (51 atoms): 304 s on 16 vCPUs (Intel Xeon).", "single points on a molecule, up to PBE0, in VASP (51 atoms): 416 s on 16 vCPUs (Intel Xeon)."]}